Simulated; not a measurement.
{"formula": "SrRhSb", "space_group": "Pnma", "property": "relaxed structure and formation energy", "method": {"name": "r²SCAN", "program": "dft", "known_error": "On compounds other than oxides and halides in our tests, it missed measured formation enthalpies by 0.06 eV per atom and volumes by 1.6% on average. Its competing phases and elements may have used any of our builds. Put on one zero, their energies agreed within 0.13 meV per atom in nine of ten, but about one magnetic run in fifty ended in another state."}, "notes": ["DFT took every step of the relaxation. No distortion of lower symmetry was looked for, except any that an order of spins or orbitals brings, so the crystal may be unstable against one.", "The values with spin–orbit coupling rest on a further run, with no atom moved. All the others leave it out.", "The hull is built from a list of measured and predicted phases of these elements, in the same method. Most of those were relaxed by a learned potential and then loosely by DFT, which in a few left the potential's cell as it was.", "In our tests the cohesive energies of 22 transition metals missed by 0.4 eV per atom on average, and a compound carries its elements' errors in proportion.", "The states at the Fermi level are averaged over about 0.1 eV.", "The formation energy is relative to fcc Sr (ferromagnetic in r²SCAN, unlike the real metal; the moments lower that metal by about 8 meV per Sr atom), fcc Rh and rhombohedral Sb."], "caution": "Some of these results are doubtful; see the notes after them.", "structure": {"cell": {"a": 7.731, "b": 4.737, "c": 7.752}, "sites": [["Sr", "4c", 0.0169, 0.25, 0.1881], ["Rh", "4c", 0.3207, 0.25, 0.9096], ["Sb", "4c", 0.179, 0.25, 0.588]], "relaxed_in": "r²SCAN", "before_relaxation": {"source": "a calculated one from the Alexandria database", "space_group": "Pnma", "cell": {"a": 7.753, "b": 4.746, "c": 7.834}, "sites": [["Sr", "4c", 0.0163, 0.25, 0.1882], ["Rh", "4c", 0.3173, 0.25, 0.9081], ["Sb", "4c", 0.1775, 0.25, 0.5872]]}}, "values": {"formation_energy_eV_per_atom": -0.819, "energy_above_hull_meV_per_atom": 55, "cohesive_energy_eV_per_atom": 4.08, "band_gap_eV": 0.0, "states_at_fermi_level_per_eV_per_atom": 0.6, "unenhanced_sommerfeld_coefficient_mJ_per_K2_per_mol_of_atoms": 1.41, "density_g_per_cm3": 7.31, "volume_Å3_per_atom": 23.66, "magnetic_order": "none", "formation_energy_with_spin_orbit_eV_per_atom": -0.816, "band_gap_with_spin_orbit_eV": 0.0, "states_at_fermi_level_with_spin_orbit_per_eV_per_atom": 0.6, "dimensions_of_bonding": 3, "is_polar": false, "nearest_neighbours_Å": {"Rh–Sb": 2.72, "Sr–Rh": 3.18}, "neighbours": {"Sr": "6 Rh at 3.18 to 3.60 Å, 6 Sb at 3.30 to 3.43 Å and 2 Sr at 3.77 Å", "Rh": "4 Sb (1 at 2.72, 2 at 2.74 and 1 at 2.77 Å) and 6 Sr at 3.18 to 3.60 Å", "Sb": "4 Rh (1 at 2.72, 2 at 2.74 and 1 at 2.77 Å) and 6 Sr at 3.30 to 3.43 Å"}, "shortest_distances_of_other_pairs_Å": {"Sb–Sb": 3.89, "Rh–Rh": 3.91}, "lowest_mixture_of_other_formulas": [{"formula": "SrRh3Sb2", "space_group": "C2/m", "share_of_atoms": 0.5, "formation_energy_eV_per_atom": -0.67, "structure_is_from": "Alexandria"}, {"formula": "Sr3Rh2Sb2", "space_group": "Pbcm", "share_of_atoms": 0.292, "formation_energy_eV_per_atom": -0.92, "structure_is_from": "Alexandria"}, {"formula": "Sr3Sb2", "space_group": "Pnma", "share_of_atoms": 0.208, "formation_energy_eV_per_atom": -1.26, "structure_is_by_analogy": true}], "energy_above_that_mixture_meV_per_atom": 46}, "notes_on_the_results": {"notes": ["Started from a learned potential's guess instead, DFT relaxes the crystal into another form, which isn't clearly lower.", "The crystal lies 55 meV per atom above another structure of this formula, one from Alexandria in space group P2_1/c. That structure has a formation energy of −0.875 eV per atom and 26.1 Å³ per atom, and is listed with 12 atoms in its primitive cell. On its own mesh of k-points, that structure's gap is zero in r²SCAN.", "No lower state came from starting with parallel or opposed spins."]}, "run_times": {"relaxation_and_ground_state": ["The learned potential PET-MAD, first guess at the structure, which DFT may not use (12 atoms): 10 s on 4 vCPUs (Intel Xeon).", "r²SCAN single point, 15 runs (12 atoms): from 19 s (128 k-points, light settings) to 79 s (128 k-points, spin-polarised, light settings) on 4 vCPUs (Intel Xeon), summing to 12 min.", "r²SCAN single point, 7 runs: from 9 s (12 atoms, 128 k-points, spin-polarised, light settings) to 35 s (24 atoms, 64 k-points, spin-polarised, light settings) on 16 vCPUs, summing to 2.4 min.", "r²SCAN relaxation, 2 runs (12 atoms, 128 k-points): 11 s (6 steps) and 12 s (4 steps) on 16 vCPUs.", "r²SCAN relaxation (12 atoms, 54 k-points, 3 steps): 21 s on 4 vCPUs (Intel Xeon).", "r²SCAN single point with band energies (12 atoms, 160 k-points, bands at 141 k-points): 19 s on 16 vCPUs (Intel Xeon).", "r²SCAN single point with density of states (12 atoms, 64 k-points, 512-point k-mesh for the density of states): 22 s on 16 vCPUs (Intel Xeon).", "r²SCAN+SOC single point with density of states (12 atoms, 64 k-points, 512-point k-mesh for the density of states): 60 s on 16 vCPUs (Intel Xeon).", "Together these used 2.0 vCPU-hours."]}}